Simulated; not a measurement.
{"formula": "V6FePt", "space_group": "Pm-3", "property": "plasma frequency and Fermi velocity", "method": {"name": "r²SCAN", "program": "The DFT code and BoltzTraP2 26.3.1", "known_error": "In our tests on 28 metals, its plasma frequencies missed the measured ones by 13% in the median and were mostly too high, most of all in the magnets Fe and FeSn, at 1.7 and 2.6 times the measured."}, "notes": ["BoltzTraP2 interpolated the bands from 396 irreducible k-points. The sums over the Fermi surface are at 300 K, without spin–orbit coupling. The plasma frequency is Drude's, unscreened. All electrons are taken to have one mean free path λ, which isn't calculated. Correlations that make electrons heavier are left out.", "These are the figures of the magnetic order that is given, and can change much with that order.", "The remaining notes are on the crystal's structure and ground state.", "r²SCAN puts the magnetic metals Cr, Fe and Co too low in energy beside many of their compounds, so one that has been made can seem unstable, most of all where that element is among its competing phases.", "r²SCAN can give a metal moments that are too large, or that the real one lacks, and can choose the wrong order."], "values": {"plasma_frequency_eV": 2.7, "rms_fermi_velocity_1e5_m_per_s": 2.37, "resistivity_times_mean_free_path_1e-16_ohm_m2": 17.3}, "structure": {"cell": {"a": 4.722}, "sites": [["V", "6f", 0.2445, 0, 0.5], ["Fe", "1a", 0, 0, 0], ["Pt", "1b", 0.5, 0.5, 0.5]], "relaxed_in": "r²SCAN", "starting_structure": "a guess, made by putting other elements into another crystal's structure, and relaxing or resizing it with learned potentials"}, "ground_state": {"method": "r²SCAN", "program": "dft", "energy_above_hull_meV_per_atom": 15, "magnetic_order": "antiferromagnetic"}, "notes_on_the_results": {"notes": ["On their own k-mesh, these sums have 0.65 states per eV and atom at the Fermi level."]}, "run_times": {"this_property": ["r²SCAN single point with band energies, 7 runs (16 atoms, 432 k-points, spin-polarised): from 15 s (bands at 24 k-points) to 68 s (bands at 320 k-points) on 16 vCPUs (AMD EPYC), summing to 5.2 min.", "BoltzTraP2, band interpolation and Boltzmann transport, 4 runs (16 atoms, 22 bands): from 7 s (24 irreducible k-points) to 13 s (396 irreducible k-points) on 4 vCPUs (AMD EPYC), summing to 36 s.", "Together these used 86 vCPU-minutes."]}}